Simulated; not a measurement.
{"formula": "Bi3In5S12", "space_group": "Ia-3d", "property": "Bader charges", "method": {"name": "r²SCAN+rVV10, with Bader's analysis of the density", "program": "our DFT code", "known_error": "In our tests on over 100 crystals, our DFT code's and VASP's mean charges of an element differed by 0.01 e in the median, and by about 0.3 e at most, in perchlorates, where our DFT code's match a calculation with all the electrons."}, "notes": ["Sites are numbered by element in the order of the structure's list, and are given only where an element's atoms differ by 0.05 e or more.", "A Bader charge is not an oxidation state: in a salt it's usually smaller, and in an alloy it also counts how the atoms share the space.", "Our own script averages the atoms' charges, and gives any maximum of the density on a bond between two like atoms of a non-metal or metalloid to those atoms.", "The values leave out spin–orbit coupling.", "The remaining notes are on the crystal's structure and ground state.", "Without spin–orbit coupling, the gap in r²SCAN+rVV10 of a compound of Pb, Bi or Po can be far wider than the real one, as it is in PbTe and Bi₂Te₃.", "With spin–orbit coupling a gap in r²SCAN+rVV10 is usually too narrow, so it needn't be nearer the real one than the gap without."], "caution": "The crystal's structure or ground state is in some doubt; see the notes after the results.", "values": {"mean_charges_e": {"Bi": 1.47, "In": 1.39, "S": -0.95}, "charges_of_unlike_sites_e": {"In1": 1.47, "In2": 1.34}, "mean_basin_volumes_Å3": {"Bi": 22.1, "In": 17.5, "S": 27.8}}, "structure": {"cell": {"a": 15.733}, "sites": [["Bi", "24c", 0.125, 0, 0.25], ["In", "16a", 0, 0, 0], ["In", "24d", 0.375, 0, 0.25], ["S", "96h", 0.0241, 0.0636, 0.6509]], "relaxed_in": "r²SCAN+rVV10", "starting_structure": "a calculated one from the Alexandria database"}, "ground_state": {"method": "r²SCAN+rVV10", "program": "our DFT code", "energy_above_hull_meV_per_atom": 74, "magnetic_order": "none"}, "notes_on_the_results": {"notes": ["The remaining notes are on the crystal's structure and ground state.", "Another structure of this formula, one from the Materials Project in space group C2/m, lies 71 meV per atom below the crystal.", "The ground state's band edges weren't searched for again with spin–orbit coupling, so its gap with that may be too wide."]}, "run_times": {"this_property": ["Our DFT code, r²SCAN+rVV10 single point with Bader charges (80 atoms, 3×3×3 k-mesh): 87 s on 16 vCPUs (Intel Xeon)."]}}